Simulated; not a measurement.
{"formula": "MgTe2O5", "space_group": "Pbcn", "property": "the electronic and static permittivities, Born charges and optical vibrations at Γ", "method": {"name": "the dielectric response, starting from the crystal as relaxed in HSEsol", "program": "our DFT code", "run_in": "HSEsol", "by_quantity": ["birefringence: HSEsol, of the electrons alone, at long wavelengths; in size", "refractive index: HSEsol, of the electrons alone, at long wavelengths"], "in_general": "Perturbation theory gives the electronic permittivity and, except in most magnets, the Born charges. Where it can't take the ground state's functional, another stands in. Harmonic vibrations give the ions' part. Against measurements, r²SCAN's electronic permittivity was typically 5% off (HSE06's 2%), at worst 31% high or 66% low, and the top frequency 3%. Across 120 crystals, r²SCAN's static permittivity was typically 4% off below 20, and 21% above. Our DFT code gives the electrons' response and force constants. A repeat uses VASP. Our own scripts take slopes where runs give only forces or Berry phases, impose symmetry and sum rules, find the modes, and apply Gonze and Lee's formulas.", "caveats": ["Our DFT code calculated the response to a field and the vibrations at Γ by perturbation theory in HSEsol, for the relaxed crystal. The force constants come from a coarser k-mesh than usual, and are corrected by the change that r²SCAN shows between the two. The field's k-mesh was a little too coarse. So the response is corrected by two thirds of the change that r²SCAN shows from that mesh to a converged one, since HSE06's electronic permittivity changed by about that share in our tests.", "Those differ slightly, which adds to the error of any difference between the runs, and can by itself fail a check."]}, "values": {"electronic_permittivity": 4.01, "static_permittivity": 14.4, "refractive_index": 2.003, "birefringence": 0.126, "lowest_optical_vibration_at_Γ_in_cm⁻¹": 39, "highest_vibration_at_Γ_without_the_longitudinal_shift_in_cm⁻¹": 850, "highest_vibration_at_Γ_with_the_longitudinal_shift_in_cm⁻¹": 850}, "structure": {"cell": {"a": 7.235, "b": 10.613, "c": 5.894}, "sites": [["Mg", "4c", 0, 0.0583, 0.25], ["Te", "8d", 0.134, 0.3463, 0.0081], ["O", "4c", 0, 0.4392, 0.25], ["O", "8d", 0.1505, 0.064, 0.5494], ["O", "8d", 0.1898, 0.2082, 0.1898]], "relaxed_in": "HSEsol", "starting_structure": "a measured one from the Crystallography Open Database"}, "notes_on_the_results": {"notes": ["Our DFT code calculated the response to a field and the vibrations at Γ by perturbation theory in HSEsol, for the relaxed crystal. The force constants come from a coarser k-mesh than usual, and are corrected by the change that r²SCAN shows between the two. The field's k-mesh was a little too coarse. So the response is corrected by two thirds of the change that r²SCAN shows from that mesh to a converged one, since HSE06's electronic permittivity changed by about that share in our tests. Uncorrected, its mean is 4.00.", "Electronic permittivity ε∞, with the ions held: 3.83 along a, 3.87 along b and 4.34 along c, with a mean of 4.01. Well below the gap and above the vibrations, the mean gives a refractive index of 2.003, and the birefringence is 0.126.", "Born charges in e, as means over directions: Mg +2.34 (principal values +1.98, +2.48 and +2.57), Te +4.08 (principal values +2.57, +3.68 and +5.98), O1 −2.64 (principal values −4.47, −2.33 and −1.12), O2 −1.77 (principal values −2.68, −1.61 and −1.04), O3 −2.16 (principal values −3.99, −1.36 and −1.12).", "Static permittivity, with the ions free and the cell held: 20.6 along a, 8.34 along b and 14.3 along c, with a mean of 14.4. Of the 10.4 that the ions add to the mean, 2.29 comes from the vibration at 63 cm⁻¹ (kinetic energy 86% Te and 12% O), 1.49 from that at 165 cm⁻¹ (60% O and 39% Te) and 1.42 from that at 97 cm⁻¹ (71% Te and 21% O). The polar vibrations' mean frequency, weighted by what each adds and taken over inverse squares, is 112 cm⁻¹.", "Optical vibrations at Γ, without the longitudinal shift, run from 39 to 850 cm⁻¹, and number 93. The lowest one's kinetic energy is 78% Te and 21% O, and the highest one's 92% O. With the field that a long polar wave brings, the polar vibrations reach 841 cm⁻¹ at most, so the highest frequency is still the 850 of one that isn't polar."]}, "run_times": {"this_calculation": ["Our DFT code, HSEsol DFPT Γ-point phonons with their ground state (32 atoms, 12 k-points): 29 min on 32 vCPUs (Intel Xeon).", "Our DFT code, r²SCAN DFPT Γ-point phonons with their ground state, 2 runs (32 atoms): 39 s (12 k-points) and 64 s (36 k-points) on 16 vCPUs (AMD EPYC).", "Our DFT code, HSEsol single point (32 atoms, 12 k-points): 57 s on 16 vCPUs (AMD EPYC).", "Our DFT code, HSEsol DFPT permittivity and Born charges with their ground state (32 atoms, 12 k-points): 13 min on 32 vCPUs (AMD EPYC).", "Our DFT code, r²SCAN DFPT permittivity and Born charges with their ground state (32 atoms, 12 k-points): 3.4 min on 16 vCPUs (Intel Xeon).", "Our DFT code, r²SCAN DFPT permittivity and Born charges with their ground state (32 atoms, 36 k-points, further k-points of its own for the field's response): 79 s on 16 vCPUs (Intel Xeon).", "Together these used 25 vCPU-hours."]}}